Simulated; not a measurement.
{"formula": "FeGaO3", "space_group": "Pna2_1", "property": "magnetic ordering temperature, exchange couplings and magnons", "method": {"name": "r²SCAN linear response, with a classical Monte Carlo", "program": "The DFT code and UppASD 6.0.2"}, "notes": ["The spins are turned slightly, with all the electrons free to relax, and the energy is mapped on E = −Σ J e·e over pairs of unit vectors, so a positive J favours parallel spins.", "The response leaves out the U with which the crystal was relaxed.", "The Curie–Weiss temperature is much rougher than an ordering temperature, and can have the wrong sign where couplings compete.", "A coupling's neighbours are the number of such pairs that an atom of its first site has, on average.", "With the same couplings, quantum spins S would have mean-field and Curie–Weiss temperatures (S + 1)/S times as large as these classical ones.", "An element's sites are numbered as they come in the structure.", "The remaining notes are on the crystal's structure and ground state.", "In our tests on oxides, the gap in r²SCAN with a U missed measured ones by 0.5 eV on average, and was about as often too wide as too narrow.", "r²SCAN+U can choose the wrong magnetic order, or give one to a crystal that really has none."], "structure": {"cell": {"a": 5.088, "b": 8.731, "c": 9.418}, "sites": [["Fe", "4a", 0.1717, 0.0318, 0], ["Fe", "4a", 0.1859, 0.3476, 0.2134], ["Ga", "4a", 0.1733, 0.3472, 0.7957], ["Ga", "4a", 0.1835, 0.6612, 0.9887], ["O", "4a", 0.0124, 0.1693, 0.8563], ["O", "4a", 0.0143, 0.4885, 0.3647], ["O", "4a", 0.0184, 0.8219, 0.872], ["O", "4a", 0.1544, 0.3376, 0.5986], ["O", "4a", 0.159, 0.6685, 0.6239], ["O", "4a", 0.1591, 0.0004, 0.5948]], "relaxed_in": "r²SCAN+U (U = 2.5 eV on Fe)", "starting_structure": "a calculated one from the Materials Project"}, "values": {"curie_temperature_K": 326, "mean_field_temperature_K": 739, "curie_weiss_temperature_K": -913, "model_keeps_the_order": true, "magnon_bandwidth_meV": 90, "mean_spins_with_what_they_induce_μB": {"Fe1": 4.77, "Fe2": 4.77}, "chief_couplings": [{"pair": "Fe2–Fe2", "distance_Å": 3.06, "neighbours": 2, "spins": "parallel", "J_meV": -21.5}, {"pair": "Fe2–Fe2", "distance_Å": 5.09, "neighbours": 2, "spins": "parallel", "J_meV": 1.5}, {"pair": "Fe1–Fe2", "distance_Å": 3.22, "neighbours": 1, "spins": "opposed", "J_meV": -0.6}, {"pair": "Fe1–Fe2", "distance_Å": 3.36, "neighbours": 1, "spins": "opposed", "J_meV": -60.4}, {"pair": "Fe1–Fe2", "distance_Å": 3.41, "neighbours": 1, "spins": "opposed", "J_meV": -68.7}, {"pair": "Fe1–Fe2", "distance_Å": 3.46, "neighbours": 1, "spins": "opposed", "J_meV": -63.8}, {"pair": "Fe1–Fe2", "distance_Å": 4.64, "neighbours": 1, "spins": "opposed", "J_meV": -14.5}]}, "measured": ["Measured: Curie temperature 225 K (orthorhombic, Fe/Ga site disorder).", "Measured: Curie temperature 210 K (orthorhombic)."], "ground_state": {"method": "r²SCAN+U", "program": "dft", "energy_above_hull_meV_per_atom": 10, "magnetic_order": "ferrimagnetic"}, "notes_on_the_results": {"notes": ["In this calculation it is an insulator. The moment on O1 (0.11 μB) counts as induced, and not as a spin. Induced moments are by Hirshfeld's partitioning.", "All of one atom's couplings add up to: Fe1 +211, Fe2 +169 meV. In such a sum each counts as positive where it favours this order. The model fades them out between 7 and 14 Å, and each sum is of the faded ones, though the chief couplings are given whole. In the model, parallel spins lie 213 meV per spin above this order, with the structure held.", "In the model this order is stable against every small turn, so no spiral, canting or other order lies lower.", "The magnons are from linear spin-wave theory without anisotropy, and long waves travel at 25 km/s in the fastest direction and 13 in the slowest.", "The response is on a k-mesh of 54 points, with a smearing of 0.05 eV.", "For Cr, Mn, Fe and Ni, r²SCAN's couplings are usually too strong (judging by Alaei et al., arXiv:2504.15764). Classical spins order too low, which partly hides that in the temperature.", "The remaining notes are on the crystal's structure and ground state.", "Its opposed Fe moments are equal, as in an antiferromagnet, and it counts as ferrimagnetic only because no symmetry relates their sites."]}, "run_times": {"this_property": ["r²SCAN single point (40 atoms, 54 k-points, spin-polarised, light settings): 25 s on 16 vCPUs (AMD EPYC).", "r²SCAN single point with exchange couplings (40 atoms, 54 k-points, spin-polarised): 5.8 min on 16 vCPUs (Intel Xeon).", "UppASD, classical Heisenberg Monte Carlo temperature scan with the model's ground state and spin waves (8 spins and 900 couplings per cell, supercells of some thousands of spins): 2.6 min on 2 vCPUs (AMD EPYC).", "Together these used 1.7 vCPU-hours."]}}